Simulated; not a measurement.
{"formula": "YMn2Si2", "space_group": "I4/mmm", "property": "phonon spectrum", "method": {"name": "harmonic phonons by finite displacements in r²SCAN", "program": "The DFT code for the forces and phonopy 4.13 for the interpolation, with our own scripts for the force constants and sums", "known_error": "In our tests on crystals that r²SCAN makes magnetic metals, the highest optical frequency at Γ, without any longitudinal shift, was typically 4% from the measured one and at worst 19% (12 crystals), but it gave a stable ferromagnet (hcp Co) a large imaginary mode in two programs."}, "notes": ["The force constants are from frozen waves at 9 distinct wavevectors, on a superlattice that is at least 10 Å across.", "The electrons are smeared by 0.15 eV, which weakens any anomaly that comes from the Fermi surface.", "The sums over the modes are given whether or not the crystal survives to each temperature, and leave out anharmonicity, thermal expansion, the electrons' part and the spins' part.", "The k-points can move a metal's low modes far: in our tests a denser mesh raised one by half in one metal, and made a large imaginary one real in another.", "An instability that the Fermi surface causes between the calculated wavevectors could be missed, as could a weak one to a uniform strain.", "The Debye temperature is that of a Debye spectrum with the same mean frequency, and can lie far from the usual one, which rests on the sound waves.", "The dispersion's lines are in the reciprocal axes of the conventional cell, and run from Γ up to the wave that doubles the primitive cell. A point with * is interpolated, which is least sure for the lowest branches, and can make a real mode imaginary.", "Wavevectors q are in the reciprocal axes of the conventional cell.", "The remaining notes are on the crystal's structure and ground state.", "r²SCAN can give a metal moments that are too large, or that the real one lacks, and can choose the wrong order."], "values": {"has_imaginary_modes": false, "highest_frequency_cm-1": 404, "optical_frequencies_at_gamma_cm-1": [177, 180, 180, 222, 222, 243, 352, 362, 362, 371, 375, 375], "frequencies_at_zone_boundary_cm-1": {"q = (0, 0, 1)": [127, 127, 129, 129, 139, 185, 227, 227, 248, 301, 363, 363, 370, 370, 404], "q = (1/2, 0, 1/2)": [133, 147, 163, 164, 176, 197, 212, 226, 232, 314, 340, 359, 362, 370, 396], "q = (1/2, 1/2, 0)": [144, 147, 154, 169, 194, 205, 211, 217, 219, 292, 293, 349, 360, 362, 399]}, "dispersion_cm-1": {"(ζ, 0, 0)": {"ζ = 0": [0, 0, 0, 177, 180, 180, 222, 222, 243, 352, 362, 362, 371, 375, 375], "ζ = 1/4*": [92, 97, 118, 164, 176, 184, 215, 230, 238, 335, 351, 360, 361, 372, 388], "ζ = 1/2": [130, 156, 161, 168, 182, 188, 193, 228, 234, 322, 330, 360, 363, 369, 396], "ζ = 3/4*": [114, 129, 145, 154, 177, 196, 211, 228, 243, 294, 351, 366, 366, 367, 402], "ζ = 1": [127, 127, 129, 129, 139, 185, 227, 227, 248, 301, 363, 363, 370, 370, 404]}, "(ζ, ζ, 0)": {"ζ = 0": [0, 0, 0, 177, 180, 180, 222, 222, 243, 352, 362, 362, 371, 375, 375], "ζ = 1/8*": [49, 65, 99, 170, 180, 180, 217, 228, 241, 340, 351, 361, 365, 375, 385], "ζ = 1/4*": [96, 120, 159, 163, 183, 183, 207, 235, 235, 312, 338, 351, 361, 371, 396], "ζ = 3/8*": [133, 145, 159, 162, 188, 204, 206, 225, 228, 294, 306, 350, 360, 365, 399], "ζ = 1/2": [144, 147, 154, 169, 194, 205, 211, 217, 219, 292, 293, 349, 360, 362, 399]}, "(0, 0, ζ)": {"ζ = 0": [0, 0, 0, 177, 180, 180, 222, 222, 243, 352, 362, 362, 371, 375, 375], "ζ = 1/4*": [35, 35, 48, 175, 176, 176, 222, 222, 242, 343, 360, 360, 374, 374, 377], "ζ = 1/2": [69, 69, 94, 166, 166, 173, 223, 223, 243, 325, 359, 359, 373, 373, 389], "ζ = 3/4*": [101, 101, 127, 149, 149, 179, 225, 225, 246, 308, 361, 361, 371, 371, 399], "ζ = 1": [127, 127, 129, 129, 139, 185, 227, 227, 248, 301, 363, 363, 370, 370, 404]}}, "density_of_states": {"bin_width_cm-1": 25, "percent_of_modes": [0, 0, 1, 2, 4, 9, 12, 12, 9, 11, 0, 2, 6, 4, 22, 6, 1]}, "mean_frequency_cm-1": 249, "mean_frequency_by_element_cm-1": {"Y": 154, "Mn": 230, "Si": 314}, "debye_temperature_of_the_mean_frequency_K": 477, "widest_gap_cm-1": 43, "branch_groups": [{"branches": 9, "range_cm-1": [0, 248], "kinetic_energy_percent": {"Mn": 52, "Y": 33, "Si": 15}}, {"branches": 6, "range_cm-1": [291, 404], "kinetic_energy_percent": {"Si": 78, "Mn": 21}}], "zero_point_energy_meV_per_atom": 46.2, "vibrational_free_energy_meV_per_atom": {"50 K": 46, "100 K": 45, "200 K": 33, "298 K": 13, "600 K": -90, "1000 K": -285}, "vibrational_entropy_J_per_K_mol_atoms": {"50 K": 1.0, "100 K": 5.4, "200 K": 15.8, "298 K": 24.0, "600 K": 40.3, "1000 K": 52.8}, "isochoric_heat_capacity_J_per_K_mol_atoms": {"50 K": 3.0, "100 K": 10.6, "200 K": 19.0, "298 K": 21.9, "600 K": 24.1, "1000 K": 24.6}, "isochoric_specific_heat_at_298_K_J_per_g_K": 0.429, "mean_on_site_force_constant_N_per_m": {"Y": 132, "Mn": 191, "Si": 174}, "rms_displacement_along_one_axis_at_298_K_Å": {"Y": 0.067, "Mn": 0.064, "Si": 0.068}, "rms_displacement_along_one_axis_at_0_K_Å": {"Y": 0.036, "Mn": 0.039, "Si": 0.046}, "rms_displacement_by_axis_at_298_K_Å": {"Y": {"c": 0.071, "perpendicular to c": 0.064}, "Mn": {"c": 0.064, "perpendicular to c": 0.063}, "Si": {"c": 0.068, "perpendicular to c": 0.069}}}, "structure": {"cell": {"a": 3.882, "c": 10.486}, "sites": [["Y", "2a", 0, 0, 0], ["Mn", "4d", 0, 0.5, 0.25], ["Si", "4e", 0, 0, 0.3821]], "relaxed_in": "r²SCAN", "starting_structure": "a calculated one from the Materials Project"}, "ground_state": {"method": "r²SCAN", "program": "dft", "energy_above_hull_meV_per_atom": 0, "magnetic_order": "antiferromagnetic"}, "notes_on_the_results": {"notes": ["The zone's boundary is listed only where a wave doubles the cell. The softest mode there has 84% of its kinetic energy on Y and 12% on Si, and moves the atoms mostly perpendicular to c. Y moves furthest.", "The forces are those of its calculated antiferromagnetic order at 0 K."]}, "run_times": {"this_property": ["r²SCAN single point, 35 runs (spin-polarised): from 22 s (10 atoms, 1,024 k-points) to 8.8 min (40 atoms, 256 k-points) on 16 vCPUs (AMD EPYC), summing to 1.9 h.", "phonopy, phonon spectrum and thermal properties from given force constants (5 atoms): 1 s on 4 vCPUs (Intel Xeon).", "phonopy, phonon density of states from given force constants (5 atoms): 1 s on 4 vCPUs (Intel Xeon).", "phonopy, phonon dispersion from given force constants (5 atoms): 1 s on 4 vCPUs (Intel Xeon).", "Together these used 30 vCPU-hours."]}}